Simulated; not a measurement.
{"formula": "Cs2Li3Br5", "space_group": "C2/m", "property": "relaxed structure and formation energy", "method": {"name": "r²SCAN+rVV10", "program": "dft"}, "notes": ["A learned potential took the relaxation's first steps, and DFT finished it. No distortion of lower symmetry was looked for, except any that an order of spins or orbitals brings, so the crystal may be unstable against one.", "The hull is built from a list of measured and predicted phases of these elements, in the same method. Most of those were relaxed by a learned potential and then loosely by DFT, which in a few left the potential's cell as it was.", "A label such as Li1 counts that element's sites, in the structure's order.", "The formation energy is relative to bcc Cs, bcc Li and solid Br₂.", "Our list of phases has no other structure of this formula, so none was compared.", "The relaxed crystal is itself among the listed phases, one from the Materials Project.", "The gap of a halide in r²SCAN+rVV10 is typically 25 to 35% too narrow, by our tests."], "values": {"formation_energy_eV_per_atom": -1.859, "energy_above_hull_meV_per_atom": 7, "cohesive_energy_eV_per_atom": 3.24, "band_gap_eV": 5.13, "gap_is_direct": true, "least_direct_gap_eV": 5.13, "density_g_per_cm3": 3.75, "volume_Å3_per_atom": 30.35, "magnetic_order": "none", "dimensions_of_bonding": 3, "is_polar": false, "nearest_neighbours_Å": {"Li–Br": 2.48, "Cs–Br": 3.56}, "neighbours": {"Cs": "8 Br at 3.56 to 3.94 Å", "Li1": "6 Br (2 at 2.85 and 4 at 2.86 Å) [LiBr₆ octahedron, angles 82 to 98°]", "Li2": "4 Br (2 at 2.48 and 2 at 2.51 Å) [LiBr₄ tetrahedron, angles 107 to 118°]", "Br1": "2 Li at 2.48 Å (180° apart) and 4 Cs at 3.56 Å", "Br2": "3 Li (2 at 2.51 and 1 at 2.85 Å, the nearest two 118° apart) and 3 Cs (2 at 3.63 and 1 at 3.94 Å)", "Br3": "3 Li (1 at 2.48 and 2 at 2.86 Å) and 3 Cs (1 at 3.58 and 2 at 3.69 Å)"}, "shortest_distances_of_other_pairs_Å": {"Li–Li": 3.45}, "lowest_mixture_of_other_formulas": [{"formula": "Cs3Li2Br5", "space_group": "Imm2", "share_of_atoms": 0.667, "formation_energy_eV_per_atom": -1.931, "structure_is_from": "the Materials Project"}, {"formula": "LiBr", "space_group": "Fm-3m", "share_of_atoms": 0.333, "formation_energy_eV_per_atom": -1.736, "structure_is_from": "the Materials Project"}], "energy_above_that_mixture_meV_per_atom": 7}, "structure": {"cell": {"a": 15.657, "b": 4.296, "c": 9.98, "beta": 115.28}, "sites": [["Cs", "4i", 0.1875, 0, 0.7261], ["Li", "2a", 0, 0, 0], ["Li", "4i", 0.4514, 0, 0.7062], ["Br", "2d", 0, 0.5, 0.5], ["Br", "4i", 0.134, 0, 0.3028], ["Br", "4i", 0.4015, 0, 0.0607]], "relaxed_in": "r²SCAN+rVV10", "before_relaxation": {"source": "a calculated one from the Materials Project", "space_group": "C2/m", "cell": {"a": 15.749, "b": 4.347, "c": 10.064, "beta": 114.95}, "sites": [["Cs", "4i", 0.1877, 0, 0.7266], ["Li", "2a", 0, 0, 0], ["Li", "4i", 0.4524, 0, 0.7071], ["Br", "2d", 0, 0.5, 0.5], ["Br", "4i", 0.1308, 0, 0.2976], ["Br", "4i", 0.4023, 0, 0.0621]]}}, "notes_on_the_results": {"notes": ["Through its 6 Br, Li1 shares edges with 6 Li. Through its 4 Br, Li2 shares edges with 2 Li, and corners with 3 Li (Li–Br–Li 118 to 180°). That count leaves out Cs.", "No moments survive from a start with parallel spins.", "The band gap is direct, at Γ."], "on_the_method": {"known_error": "On compounds with a large volume per atom in our tests, it missed measured formation enthalpies by 0.06 eV per atom and volumes by 1.7% on average. Its competing phases and elements may have used any of our builds. Put on one zero, their energies agreed within 0.13 meV per atom in nine of ten, but about one magnetic run in fifty ended in another state."}}, "run_times": {"relaxation_and_ground_state": ["r²SCAN+rVV10 single point, 2 runs (10 atoms): 13 s (36 k-points, spin-polarised) and 15 s (120 k-points) on 4 vCPUs (Intel Xeon).", "r²SCAN+rVV10 relaxation (10 atoms, 36 k-points, 5 steps): 7 s on 4 vCPUs (AMD EPYC 9R45).", "r²SCAN+rVV10 single point with band energies, 2 runs (10 atoms, 36 k-points): 7 s (bands at 5 k-points) and 17 s (bands at 85 k-points) on 4 vCPUs (Intel Xeon 6975P-C).", "Together these used 3.9 vCPU-minutes."]}}